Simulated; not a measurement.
{"formula": "SrY3Ru", "space_group": "Pmma", "property": "relaxed structure and formation energy", "method": {"name": "r²SCAN", "program": "dft", "known_error": "On alloys and other crystals with few anions or none in our tests, it missed measured formation enthalpies by 0.05 eV per atom and volumes by 1.5% on average. Its competing phases and elements may have used any of our builds. Put on one zero, their energies agreed within 0.13 meV per atom in nine of ten, but about one magnetic run in fifty ended in another state."}, "notes": ["A learned potential took the relaxation's first steps, and DFT finished it. No distortion of lower symmetry was looked for, except any that an order of spins or orbitals brings, so the crystal may be unstable against one.", "The hull is built from a list of measured and predicted phases of these elements, in the same method. Most of those were relaxed by a learned potential and then loosely by DFT, which in a few left the potential's cell as it was.", "In our tests the cohesive energies of 22 transition metals missed by 0.4 eV per atom on average, and a compound carries its elements' errors in proportion.", "The states at the Fermi level are averaged over about 0.1 eV.", "A label such as Y1 counts that element's sites, in the structure's order.", "The formation energy is relative to fcc Sr (ferromagnetic in r²SCAN, unlike the real metal; the moments lower that metal by about 8 meV per Sr atom), hcp Y (ferromagnetic in r²SCAN, unlike the real metal; the moments lower that metal by about 40 meV per Y atom) and hcp Ru.", "Our list of phases has no other structure of this formula, so none was compared.", "r²SCAN can give a metal moments that are too large, or that the real one lacks, and can choose the wrong order."], "caution": "Some of these results are doubtful; see the notes after them.", "structure": {"cell": {"a": 6.254, "b": 7.864, "c": 6.656}, "sites": [["Sr", "2e", 0.25, 0, 0.3151], ["Y", "2f", 0.25, 0.5, 0.3404], ["Y", "4k", 0.25, 0.2577, 0.8276], ["Ru", "2b", 0, 0.5, 0]], "relaxed_in": "r²SCAN", "before_relaxation": {"source": "a calculated one from the Alexandria database", "space_group": "Pmma", "cell": {"a": 6.219, "b": 7.833, "c": 6.639}, "sites": [["Sr", "2e", 0.25, 0, 0.3132], ["Y", "2f", 0.25, 0.5, 0.3456], ["Y", "4k", 0.25, 0.2542, 0.8263], ["Ru", "2b", 0, 0.5, 0]]}}, "values": {"formation_energy_eV_per_atom": -0.188, "energy_above_hull_meV_per_atom": 47, "cohesive_energy_eV_per_atom": 4.28, "band_gap_eV": 0.0, "states_at_fermi_level_per_eV_per_atom": 0.76, "unenhanced_sommerfeld_coefficient_mJ_per_K2_per_mol_of_atoms": 1.79, "density_g_per_cm3": 4.62, "volume_Å3_per_atom": 32.73, "magnetic_order": "ferromagnetic", "kind_of_order_is_decided_in_this_method": false, "net_moment_μB_per_formula_unit": 0.81, "dimensions_of_bonding": 3, "is_polar": false, "nearest_neighbours_Å": {"Y–Ru": 2.72, "Sr–Y": 3.83}, "neighbours": {"Sr": "10 Y at 3.83 to 3.97 Å and 2 Sr at 3.98 Å [anticuboctahedron]", "Y1": "2 Ru at 2.75 Å (69° apart), 10 Y at 3.76 to 3.91 Å and 2 Sr at 3.94 Å", "Y2": "2 Ru at 2.72 Å (70° apart), 7 Y at 3.76 to 3.91 Å and 4 Sr (1 at 3.83, 2 at 3.85 and 1 at 3.97 Å)", "Ru": "6 Y (4 at 2.72 and 2 at 2.75 Å) and 2 Ru at 3.13 Å"}, "lowest_mixture_of_other_formulas": [{"formula": "Y3Ru", "space_group": "Pnma", "share_of_atoms": 0.8, "formation_energy_eV_per_atom": -0.293, "structure_is_from": "the Materials Project"}, {"formula": "Sr", "share_of_atoms": 0.2}], "energy_above_that_mixture_meV_per_atom": 47}, "notes_on_the_results": {"notes": ["The magnetic order is undecided, since a rougher run with opposed spins, which are slight within the atomic spheres, ended near or below parallel spins and wasn't followed up."]}, "run_times": {"relaxation_and_ground_state": ["The learned potential PET-MAD, first guess at the structure, which DFT may not use (10 atoms): 11 s on 4 vCPUs (AMD EPYC).", "r²SCAN single point, 7 runs (10 atoms): from 13 s (96 k-points, light settings) to 73 s (96 k-points, spin-polarised, light settings) on 4 vCPUs (Intel Xeon), summing to 4.5 min.", "r²SCAN single point, 5 runs (spin-polarised): from 21 s to 46 s (both of those: 20 atoms, 54 k-points, light settings) on 16 vCPUs (Intel Xeon), summing to 2.6 min.", "r²SCAN relaxation, 2 runs (10 atoms, 120 k-points): 16 s (4 steps) and 28 s (spin-polarised, 5 steps) on 16 vCPUs (Intel Xeon).", "r²SCAN single point with band energies (10 atoms, 256 k-points, bands at 150 k-points, spin-polarised): 53 s on 16 vCPUs (Intel Xeon).", "Together these used 86 vCPU-minutes."]}}